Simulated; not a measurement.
{"formula": "Li5HgCd4", "space_group": "P4/mmm", "property": "orbital make-up of the electronic states", "method": {"name": "r²SCAN, with Löwdin's projections of the states", "program": "our DFT code", "known_error": "In our tests on 61 crystals, our DFT code and VASP agreed within 0.05 eV on a centre and 1 point on a share nine times in ten, but another choice of orbitals often changes a share by 10 to 60% of itself, and typically moves a centre by 0.1 eV, or by 0.3 for an early metal's d and 0.7 for a metal's p."}, "notes": ["Our DFT code projects the states on free atoms' orbitals, made orthogonal by Löwdin's method, and our own script averages over energy, so counts and shares are approximate.", "A shell's centre is the mean energy of the middle 80% of its filled states, over all its element's atoms, and its marks are the means around their 10% and 90% points. Its count includes its share of the bonds, so a formally empty shell has one too.", "In our tests against measurement (in arXiv:1505.05245 and arXiv:2007.11150), r²SCAN put the d states of Zn and Cd 1.6 to 3.2 eV too high.", "Energies are from the Fermi level, and states are counted down to −17 eV. A shell may have gaps between its marks, so its centre is a mean and needn't be a level. Weight in a distant band can pull a mark far out, and the centre too.", "Densities of states are of both spins, and are converged to about 5%, except beside narrow peaks and in dips. Those at the Fermi level are averaged over about 0.1 eV, so beside a steep edge they take in its tail.", "These states are calculated without spin–orbit coupling, which would split Hg 5d."], "caution": "Some of these results are doubtful; see the notes after them.", "structure": {"cell": {"a": 3.312, "c": 16.239}, "sites": [["Li", "1a", 0, 0, 0], ["Li", "2g", 0, 0, 0.2012], ["Li", "2g", 0, 0, 0.4041], ["Hg", "1d", 0.5, 0.5, 0.5], ["Cd", "2h", 0.5, 0.5, 0.1], ["Cd", "2h", 0.5, 0.5, 0.3011]], "relaxed_in": "r²SCAN", "starting_structure": "a calculated one from the Alexandria database"}, "values": {"filled_shells": {"Hg 5d": {"electrons_per_atom": 10.0, "centre_eV": -7.65, "lower_mark_eV": -8.1, "upper_mark_eV": -7.2}, "Cd 4d": {"electrons_per_atom": 10.0, "centre_eV": -9.11, "lower_mark_eV": -9.4, "upper_mark_eV": -8.8}}, "states_at_the_fermi_level_per_eV_per_atom": 0.31, "mean_states_per_eV_per_atom_in_ranges_from_the_fermi_level": {"−1.5 to 0 eV": 0.32, "−0.3 to 0 eV": 0.31, "0 to 0.3 eV": 0.3, "0 to 1.5 eV": 0.27}, "shares_at_the_fermi_level_percent": {"Cd 4d": 1, "the rest": 99}, "states_at_the_fermi_level_per_eV_per_atom_of_its_element": {"Hg 5d": 0.009, "Cd 4d": 0.004}}, "ground_state": {"method": "r²SCAN", "program": "our DFT code", "energy_above_hull_meV_per_atom": 16, "magnetic_order": "none"}, "notes_on_the_results": {"notes": ["Within 1.5 eV of the Fermi level the density of states, per eV and atom and averaged over about 0.1 eV, is highest (0.35) at −0.70 eV. Within 1.5 eV of the Fermi level it is lowest (0.23) at the upper end of that range.", "The rest of the states lies in shells that aren't named, such as most elements' outer s, or in no orbital, as between the atoms. At the Fermi level it is so large that the named shells are a poor description. Most metals' empty p shells aren't projected on, so their neighbours' counts and shares take in part of that weight."]}, "run_times": {"this_property": ["Our DFT code, r²SCAN single point with density of states (10 atoms, 363 k-points, 1,600-point k-mesh for the density of states): 7 s on 16 vCPUs (AMD EPYC)."]}}